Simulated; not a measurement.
{"material": "amorphous Hf₆₀Al₂₀Zr₁₄Si₆ oxynitride with 49% N", "nominal_atomic_percent": {"Al": 7.92, "Hf": 23.75, "N": 29.6, "O": 30.81, "Si": 2.38, "Zr": 5.54}, "how_its_cells_were_made": "The learned potential PET-MAD-S 1.6 cooled 6 melts of about 101 atoms (starting temperature 4200 to 4500 K) at 93 to 290 K/ps, with its pressure corrected to DFT's, to 45% of their starting temperature, and then to 300 K in a few ps. VASP, in r²SCAN+rVV10 without spin, then relaxed each glass's atoms and volume at 0 K. Springs kept the hot anions from pairing. So fast a quench leaves more disorder than a real glass has, and the composition may really crystallise or unmix.", "cell": "Number 2 of 6. One cell's values scatter about the glass's.", "atoms_in_the_cell": {"Al": 8, "Hf": 24, "N": 30, "O": 31, "Si": 3, "Zr": 5}, "structure": {"method": "A learned potential's quench, last relaxed in r²SCAN+rVV10 by our DFT code.", "cubic_cell_side_angstrom": 10.722, "positions_angstrom": {"Al": [[1.15, 7.81, 0.22], [3.3, 1.67, 7.99], [5.29, 0.11, 9.43], [6.58, 6.93, 9.33], [2.89, 5.25, 6.21], [3.63, 10.31, 2.75], [2.15, 4.29, 8.98], [0.89, 10.16, 2.85]], "Hf": [[5.59, 8.44, 7.11], [5.9, 0.7, 5.11], [10.47, 4.85, 0.47], [8.06, 6.25, 6.27], [10.5, 8.58, 5.82], [5.04, 3.69, 10.12], [0.56, 3.63, 3.8], [5.51, 3.31, 6.98], [5.12, 5.7, 4.59], [1.84, 10.13, 8.96], [8.13, 0.26, 7.27], [9.74, 6.24, 3.38], [6.87, 8.45, 4.07], [6.58, 5.61, 1.61], [5.78, 2.46, 2.39], [2.6, 10.46, 5.99], [4.24, 7.52, 0.18], [3.07, 4.71, 1.71], [0.09, 5.04, 6.79], [3.36, 2.51, 4.53], [2.88, 7.54, 7.66], [9.36, 7.8, 8.79], [7.78, 2.16, 10.33], [2.34, 1.72, 0.42]], "N": [[1.7, 3.9, 0.06], [7.45, 7.61, 7.85], [4.14, 4.07, 5.67], [7.16, 1.93, 3.81], [9.84, 2.17, 3.93], [4.83, 7.37, 8.8], [4.52, 1.05, 3.46], [0.5, 5.12, 2.4], [8.85, 4.42, 7.3], [9.59, 4.87, 4.82], [1.45, 8.95, 6.93], [2.0, 5.7, 7.8], [3.72, 6.91, 5.92], [5.13, 4.16, 3.02], [10.51, 10.24, 4.45], [4.64, 5.43, 0.4], [1.62, 1.56, 4.9], [3.47, 0.63, 9.63], [9.73, 1.52, 6.44], [6.94, 1.92, 6.55], [6.4, 7.38, 0.43], [0.75, 0.88, 10.08], [3.77, 3.4, 8.52], [6.24, 6.74, 3.17], [9.23, 3.59, 9.98], [1.67, 0.89, 7.53], [4.21, 1.42, 6.32], [10.02, 6.87, 7.09], [7.44, 9.43, 2.35], [8.84, 0.87, 9.11]], "O": [[6.29, 10.22, 7.99], [2.54, 8.31, 9.86], [0.15, 9.03, 9.83], [3.92, 8.71, 2.01], [2.44, 9.58, 3.96], [6.29, 7.13, 5.68], [2.31, 3.12, 2.8], [8.37, 8.99, 10.48], [7.71, 10.29, 5.11], [5.8, 9.88, 0.09], [6.71, 3.53, 0.81], [3.78, 9.56, 7.52], [3.27, 5.88, 3.42], [5.96, 1.76, 9.57], [8.69, 7.6, 4.71], [0.01, 6.58, 10.3], [0.72, 3.62, 8.14], [8.67, 5.59, 1.74], [2.25, 0.33, 1.88], [6.63, 4.18, 8.77], [5.29, 9.45, 5.11], [1.51, 4.49, 5.37], [0.89, 8.57, 1.86], [2.43, 6.71, 1.1], [0.61, 7.35, 4.29], [10.29, 0.18, 1.94], [4.13, 2.67, 0.89], [9.4, 9.4, 7.38], [8.2, 6.01, 9.6], [6.72, 4.61, 5.72], [8.16, 1.07, 1.14]], "Si": [[10.7, 1.13, 5.05], [7.01, 8.97, 0.75], [8.31, 4.54, 8.87]], "Zr": [[8.58, 0.43, 3.18], [2.32, 7.58, 3.12], [8.36, 3.01, 5.35], [9.76, 10.56, 0.05], [10.63, 1.86, 8.36]]}}, "density": {"method": "The volume that VASP's r²SCAN+rVV10 gave after the learned potential's quench.", "known_error": "It was 4% from the measured density (root mean square) in 45 oxide glasses and dense films.", "g_per_cm3": 8.02}, "thermal_conductivity": {"method": "Calculated by the harmonic theory of Allen and Feldman, in r²SCAN+rVV10 without spin, by our plane-wave PAW DFT code. That relaxed the cell's atoms again at its volume, to 0.003 eV/Å, and found its force constants by perturbation theory, at 500 eV and Γ. They were interpolated to 4×4×4 wavevectors, with the long-ranged forces of the Born charges. A mode's diffusivity sums its couplings to the others by the heat flux, and we gave that sum's delta function a Gaussian's standard deviation of 1.3 meV, which is four spacings of the lower half of the modes. The modes have Bose–Einstein statistics, and the structure is frozen at every temperature. Anharmonicity, the long free paths of sound waves, any electrons' heat and a film's interfaces are left out.", "known_error": "It usually reads low, and it failed its check on films. For about 55 bulk oxide glasses at room temperature, it gave a median 0.8 of the measured value, and 0.65 to 1.1 for eight in ten. About a quarter of those were measured as diffusivities, which we multiplied by our own heat capacities. For 19 oxide and nitride films the median was 0.8 too, but that range was 0.5 to 1.6, and it predicted the changes between one laboratory's films no better than assuming none. In–Zn and In–Ga–Zn oxides read 0.45 to 0.75, and no oxide of Hf or Zr could be checked. Other temperatures are nearly unchecked, and the cold values can be much lower still, as Si₃N₄'s was at 100 K.", "at_300_k_w_per_m_k": 0.798, "along_x_y_and_z_at_300_k_w_per_m_k": [0.806, 0.8, 0.789], "by_temperature_w_per_m_k": {"100 K": 0.373, "150 K": 0.521, "200 K": 0.64, "250 K": 0.731, "300 K": 0.798, "400 K": 0.886, "500 K": 0.936, "600 K": 0.966}}, "dielectric_response": {"method": "Perturbation theory in r²SCAN+rVV10 by our DFT code, on a shifted 2×2×2 mesh, with the ions' part from the harmonic modes at Γ. One soft mode can dominate that part in a cell.", "known_error": "These weren't themselves checked against measurements. In 356 oxide cells both constants were a median 2% above those of a method in VASP, whose static constant erred by about 25% against measured oxides. That one was 1.6 to 1.8 times too high for five of nine films with much La or Zr, and only 0.4 to 0.6 of the four highest measured constants, those of Nb₂O₅, SrTa₂O₆, LaLuO₃ and a bismuth borate.", "electronic_dielectric_constant": 5.47, "static_dielectric_constant": 21.9, "mean_born_charges_e": {"Al": 2.94, "Hf": 4.75, "N": -3.09, "O": -2.58, "Si": 3.42, "Zr": 4.99}}, "notes_on_the_results": {"remarks": ["1 of the 6 melts showed Bragg peaks at first, and ended amorphous only when cooled again, faster."]}, "run_times": ["r²SCAN+rVV10 relaxation, perturbation theory with a field and Allen–Feldman sums in our DFT code (101 atoms): 671 s on 16 vCPUs (AMD EPYC)."]}